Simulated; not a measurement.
{"formula": "PrPt", "space_group": "Pnma", "property": "relaxed structure and ground state", "method": {"name": "r²SCAN", "program": "VASP 6.6.1", "in_general": "The crystal is relaxed with density functional theory in VASP, a plane-wave PAW code, using r²SCAN, a meta-GGA functional, with spin. DFT starts from a learned potential's guess (PET-MAD or PET-OMat) where that lies near the starting structure, and from the starting structure too where the guess goes far. A few collinear magnetic orders are tried wherever a moment survives, and the relaxation keeps the starting symmetry unless such an order lowers it. All this is at 0 K, for perfectly ordered crystals, without zero-point energy, spin–orbit coupling, a Hubbard U or long-range dispersion forces. VASP gives the energies, forces and stresses, and our own optimiser moves the atoms and the cell, with the stress corrected for the finite cutoff.", "caveats": ["Holding 4f in the core leaves false steps in formation energy. Beyond La's own error against measurement, our sesquioxides in plain r²SCAN are bound too weakly by 0.4 eV for each Pr, 0.2 for Nd and 0.1 for Sm, Gd or Lu, and too strongly by 0.1 for Tb to Er and 0.25 for Tm.", "The steps are smaller in halides and alloys. The energy above competing phases mostly cancels these steps. A frozen 4f shell overstates the lanthanides' contraction. In our r²SCAN tests against measured cells, insulators' volumes were typically 2% too large with Pr or Nd and 1 to 2% too small with Dy to Tm, against 0.5% too large with Y, La or Lu.", "Our PAW files hold the 4f electrons of Pr in the core, as those of a trivalent ion, so its 4f moments and levels are left out unless a method treats that shell by name."]}, "notes": ["Pr is calculated as trivalent, with its 4f electrons held in the core, so their moment and levels are left out.", "Holding 4f in the core leaves false steps in formation energy. Beyond La's own error against measurement, our sesquioxides in plain r²SCAN are bound too weakly by 0.4 eV for each Pr, 0.2 for Nd and 0.1 for Sm, Gd or Lu, and too strongly by 0.1 for Tb to Er and 0.25 for Tm. The steps are smaller in halides and alloys. The energy above competing phases mostly cancels these steps. A frozen 4f shell overstates the lanthanides' contraction. In our r²SCAN tests against measured cells, insulators' volumes were typically 2% too large with Pr or Nd and 1 to 2% too small with Dy to Tm, against 0.5% too large with Y, La or Lu."], "structure": {"cell": {"a": 7.432, "b": 4.601, "c": 5.742}, "sites": [["Pr", "4c", 0.1828, 0.25, 0.1383], ["Pt", "4c", 0.0442, 0.25, 0.6524]], "relaxed_in": "r²SCAN", "starting_structure": "a calculated one from the Materials Project", "before_relaxation": {"space_group": "Pnma", "cell": {"a": 7.418, "b": 4.619, "c": 5.744}, "sites": [["Pr", "4c", 0.1831, 0.25, 0.1381], ["Pt", "4c", 0.0444, 0.25, 0.6525]]}}, "values": {"volume_Å3_per_atom": 24.54, "density_g_per_cm3": 11.37, "formation_energy_eV_per_atom": -1.229, "band_gap_eV": 0.0, "magnetic_order_without_4f_moments": "none"}, "notes_on_the_results": {"notes": ["Relaxed PrPt: space group Pnma, 8 atoms in the primitive cell, 24.54 Å³ per atom, 11.37 g/cm³", "Neighbours: Pr has 7 Pt at 2.97 to 3.16 Å and 8 Pr (4 at 3.81, 2 at 3.90 and 2 at 3.93 Å). Pt has 2 Pt at 2.96 Å and 7 Pr at 2.97 to 3.16 Å.", "Formation energy: −1.229 eV per atom, from double hcp Pr (space group P6_3/mmc) and fcc Pt (space group Fm-3m).", "Magnetism: no moments. No lower state came from starting with parallel spins. Pr's 4f moment is left out, since its 4f electrons are held in the core.", "Band gap (r²SCAN): none, so it is a metal. The density of states at the Fermi level, averaged over about 0.1 eV, is 0.52 per eV per atom."]}, "run_times": {"this_calculation": ["VASP, r²SCAN single point, 3 runs (8 atoms, light settings): from 1.7 min (24 k-points, spin-polarised) to 3.0 min (120 k-points, spin-polarised) on 4 vCPUs (AMD EPYC), summing to 6.6 min.", "VASP, r²SCAN single point (8 atoms, 240 k-points): 3.4 min on 16 vCPUs (AMD EPYC).", "The learned potential PET-OMat, finite-difference Hessian to precondition DFT's relaxation, 2 runs (8 atoms): 9 to 15 s each on 4 vCPUs.", "VASP, r²SCAN relaxation, 2 runs (8 atoms): 6.5 min (96 k-points, 4 steps) and 6.7 min (240 k-points, 3 steps) on 16 vCPUs (AMD EPYC).", "VASP, r²SCAN single point with band energies (8 atoms, 240 k-points, bands at 138 k-points): 5.0 min on 16 vCPUs (AMD EPYC).", "Together these used 6.2 vCPU-hours."]}}